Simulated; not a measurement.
{"formula": "ZrTi4Se8", "space_group": "R-3m", "property": "relaxed structure and formation energy", "method": {"name": "r²SCAN", "program": "dft", "known_error": "On compounds other than oxides and halides in our tests, it missed measured formation enthalpies by 0.06 eV per atom and volumes by 1.6% on average. Its competing phases and elements may have used any of our builds. Put on one zero, their energies agreed within 0.13 meV per atom in nine of ten, but about one magnetic run in fifty ended in another state."}, "notes": ["A learned potential took the relaxation's first steps, and DFT finished it. No distortion of lower symmetry was looked for, except any that an order of spins or orbitals brings, so the crystal may be unstable against one.", "The hull is built from a list of measured and predicted phases of these elements, in the same method. Most of those were relaxed by a learned potential and then loosely by DFT, which in a few left the potential's cell as it was.", "In our tests the cohesive energies of 22 transition metals missed by 0.4 eV per atom on average, and a compound carries its elements' errors in proportion.", "The states at the Fermi level are averaged over about 0.1 eV.", "A label such as Ti1 counts that element's sites, in the structure's order.", "Our list of phases has no other structure of this formula, so none was compared.", "Without a U, r²SCAN can turn an insulating sulfide or selenide with moments into a metal, as r²SCAN did GaV₄S₈ in our tests, though most such metals had no gap in HSE06 either."], "caution": "Some of these results are doubtful; see the notes after them.", "values": {"formation_energy_eV_per_atom": -1.376, "energy_above_hull_meV_per_atom": 33, "cohesive_energy_eV_per_atom": 4.81, "band_gap_eV": 0.0, "states_at_fermi_level_per_eV_per_atom": 0.49, "unenhanced_sommerfeld_coefficient_mJ_per_K2_per_mol_of_atoms": 1.15, "density_g_per_cm3": 5.34, "volume_Å3_per_atom": 21.88, "magnetic_order": "ferrimagnetic", "kind_of_order_is_decided_in_this_method": false, "net_moment_μB_per_formula_unit": 1.12, "dimensions_of_bonding": 3, "is_polar": false, "nearest_neighbours_Å": {"Ti–Se": 2.56, "Zr–Se": 2.66}, "neighbours": {"Zr": "6 Se at 2.66 Å [ZrSe₆ octahedron]", "Ti1": "6 Se at 2.56 Å [TiSe₆ octahedron]", "Ti2": "6 Se (2 at 2.56 and 4 at 2.62 Å) [TiSe₆ octahedron]", "Se1": "3 Ti at 2.56 Å", "Se2": "3 Ti (1 at 2.56 and 2 at 2.62 Å) and 1 Zr at 2.66 Å"}, "shortest_distances_of_other_pairs_Å": {"Ti–Ti": 3.64, "Zr–Ti": 3.74}, "lowest_mixture_of_other_formulas": [{"formula": "Ti2Se3", "space_group": "P2_1/m", "share_of_atoms": 0.769, "formation_energy_eV_per_atom": -1.359, "structure_is_from": "OQMD"}, {"formula": "ZrSe2", "space_group": "P-3m1", "share_of_atoms": 0.231, "formation_energy_eV_per_atom": -1.577, "structure_is_from": "the Materials Project"}], "energy_above_that_mixture_meV_per_atom": 33}, "structure": {"cell": {"a": 7.283, "c": 18.577}, "sites": [["Zr", "3a", 0, 0, 0], ["Ti", "3b", 0, 0, 0.5], ["Ti", "9d", 0.5, 0, 0.5], ["Se", "6c", 0, 0, 0.2452], ["Se", "18h", 0.1626, 0.8374, 0.5826]], "relaxed_in": "r²SCAN", "before_relaxation": {"source": "a calculated one from the Alexandria database", "space_group": "R-3m", "cell": {"a": 7.245, "c": 18.771}, "sites": [["Zr", "3a", 0, 0, 0], ["Ti", "3b", 0, 0, 0.5], ["Ti", "9d", 0.5, 0, 0.5], ["Se", "6c", 0, 0, 0.2458], ["Se", "18h", 0.1617, 0.8383, 0.5828]]}}, "notes_on_the_results": {"notes": ["Through its 6 Se, Zr shares edges with 6 Ti, and corners with 6 Ti. Through its 6 Se, Ti1 shares edges with 6 Ti, and corners with 6 Zr. Through its 6 Se, Ti2 shares edges with 2 Zr and 6 Ti.", "The formation energy is relative to ω-Zr (lower in r²SCAN than its usual form), ω-Ti (lower in r²SCAN than its usual form) and trigonal Se.", "The magnetic order is undecided, since the lowest states are too close to rank with confidence. DFT often gives a metal weak moments that the real one lacks, so this one's may not be real."]}, "run_times": {"relaxation_and_ground_state": ["The learned potential PET-MAD, first guess at the structure, which DFT may not use (13 atoms): 10 s on 4 vCPUs (AMD EPYC).", "r²SCAN single point, 5 runs (13 atoms): from 9 s (5×5×5 k-mesh, light settings) to 22 s (50 k-points, spin-polarised) on 4 vCPUs (AMD EPYC), summing to 89 s.", "r²SCAN single point, 9 runs (spin-polarised): from 11 s (13 atoms, 5×5×5 k-mesh, light settings) to 82 s (26 atoms, 64 k-points, light settings) on 16 vCPUs (AMD EPYC), summing to 4.4 min.", "r²SCAN relaxation (13 atoms, 5×5×5 k-mesh, spin-polarised, 5 steps): 20 s on 16 vCPUs (AMD EPYC).", "r²SCAN single point (26 atoms, 64 k-points, spin-polarised, light settings): 87 s on 16 vCPUs (AMD EPYC).", "r²SCAN single point with band energies (13 atoms, 400 k-points, bands at 101 k-points, spin-polarised): 43 s on 16 vCPUs (AMD EPYC).", "Together these used 1.9 vCPU-hours."]}}